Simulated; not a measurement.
{"formula": "Ag2ZnI4", "space_group": "Pmn2_1", "property": "large polarons", "method": {"name": "r²SCAN+rVV10, by Fröhlich's model and Feynman's solution of it, from the band masses, the Born charges and the vibrations at Γ, with the response to a field in r²SCAN", "program": "dft", "known_error": "In our tests on six simple semiconductors and halides, the electrons' coupling lay within 20% of the value that follows from measurements in five (listed by Devreese, arXiv:cond-mat/0004497) and was half of it in CuCl (whose measured phonon we took from memory), and holes, edges of d or f bands and compounds of Pb, Bi or Po weren't tested."}, "notes": ["Spin–orbit coupling is left out. Where an edge is made of the levels of I, other than s levels, it can change that carrier's mass severalfold, and the other values change with the mass.", "Masses are in electron masses, at the polar phonons' energy from each band edge, and α is the Fröhlich coupling. The model leaves out short-range forces, which can trap a carrier whatever its α.", "The remaining notes are on the crystal's structure and ground state.", "r²SCAN+rVV10 puts Cu's and Ag's filled d levels too high, so such a compound's gap is typically 1 to 2 eV too narrow, and can close.", "With spin–orbit coupling a gap in r²SCAN+rVV10 is usually too narrow, so it needn't be nearer the real one than the gap without."], "caution": "Some of these results are doubtful; see the notes after them.", "structure": {"cell": {"a": 8.817, "b": 7.617, "c": 7.245}, "sites": [["Ag", "4b", 0.2451, 0.1829, 0], ["Zn", "2a", 0, 0.6758, 0.0072], ["I", "2a", 0, 0.3639, 0.1619], ["I", "2a", 0, 0.6407, 0.6486], ["I", "4b", 0.2525, 0.8264, 0.1117]], "relaxed_in": "r²SCAN+rVV10", "starting_structure": "a calculated one from the Materials Project"}, "values": {"electron_frohlich_coupling": null, "electron_polaron_binding_meV": null, "electron_polaron_mass_m_e": null, "hole_frohlich_coupling": null, "hole_polaron_binding_meV": null, "hole_polaron_mass_m_e": null, "mean_longitudinal_polar_phonon_meV": null}, "ground_state": {"method": "r²SCAN+rVV10", "program": "dft", "energy_above_hull_meV_per_atom": 7, "magnetic_order": "none"}, "notes_on_the_results": {"notes": ["A polar vibration is so soft that the coupling depends on small errors in the forces. The lowest polar one lies at 23 cm⁻¹, and its kinetic energy is 51% I and 44% Ag. Adding (2.5 meV)² to the square of each vibration's energy changes the coupling by more than our limit of 8%.", "ε∞ is 4.50 and ε₀ is 6.21, and 1/ε∞ − 1/ε₀, as a mean over directions, is 0.0612. The longitudinal polar modes that screen most lie between 7 and 23 meV. One mean stands for them only roughly. Of all this, only ε∞ counts as a value.", "Electrons, at Γ: the conductivity mass is 0.25, and α uses ⟨√m⟩² = 0.25. Summed over the polar modes, α is 0.94, and with a mean phonon of 15 meV the length √(ħ/2mω) is 31.7 Å. The polaron is bound by 14.5 meV, and its mass is 0.29. None of these numbers for the electrons counts as a value, since they rest on that soft vibration.", "Holes, at Γ: the conductivity mass is 0.83, and α uses ⟨√m⟩² = 1.0. Summed over the polar modes, α is 1.91, and with a mean phonon of 15 meV the length √(ħ/2mω) is 15.4 Å. The polaron is bound by 30.3 meV, and its mass is 1.4. With the band's anisotropy, the coupling is taken to add to the polaron's mass as α = 2.63 would in a round band. By direction and band, the masses run from about 0.33 to 2.4 or more, so one mass stands for them only roughly. None of these numbers for the holes counts as a value, since they rest on that soft vibration."]}, "run_times": {"this_property": ["r²SCAN+rVV10 finite-difference Γ-point phonons with their ground state (14 atoms, 36 k-points): 2.4 min on 16 vCPUs (AMD EPYC).", "r²SCAN DFPT permittivity and Born charges with their ground state (14 atoms, 36 k-points, further k-points of its own for the field's response): 55 s on 16 vCPUs (AMD EPYC).", "r²SCAN+rVV10 single point with band energies (14 atoms, 24 k-points, bands at 56 k-points): 28 s on 16 vCPUs (AMD EPYC).", "Together these used 60 vCPU-minutes."]}}